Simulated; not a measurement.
{"formula": "Ca4Sb2Te", "space_group": "I-42d", "property": "piezoelectric response", "method": {"name": "r²SCAN+rVV10, from the Berry phases and stresses of strained cells, the Born charges and the vibrations at Γ, at 0 K, with the response to a field in r²SCAN", "program": "dft", "known_error": "In our tests of r²SCAN on three crystals like wurtzite, d₃₃ was 2 to 20% from the measured one, and a soft crystal's coefficients, or those whose electrons' and atoms' parts largely cancel, can be much further off."}, "notes": ["The coefficients are the independent ones of one domain, in Voigt's notation, with x along a and y in the plane of a and b. e is for a held strain, and d for a free crystal. Both change sign in the inverted crystal.", "The values leave out spin–orbit coupling.", "The remaining notes are on the crystal's structure and ground state.", "The gap in r²SCAN+rVV10 is typically 20 to 30% too narrow, by our tests.", "With spin–orbit coupling a gap in r²SCAN+rVV10 is usually too narrow, so it needn't be nearer the real one than the gap without."], "values": {"largest_longitudinal_e_C_per_m2": 0.23, "largest_longitudinal_d_pC_per_N": 5.1, "largest_shear_d_pC_per_N": 9.8, "size_of_hydrostatic_d_pC_per_N": 0.0, "largest_longitudinal_g_mV_m_per_N": 33.3, "largest_thickness_coupling_k2_percent": 0.5, "largest_shear_thickness_coupling_k2_percent": 1.2, "largest_clamped_film_e31f_C_per_m2": 0.27, "largest_harvesting_figure_GPa": 0.49, "e_C_per_m2": {"e14": 0.19, "e36": 0.24}, "d_pC_per_N": {"d14": 8.2, "d36": 9.8}, "elastic_constants_GPa": {"C11": 88.2, "C12": 20.8, "C13": 19.8, "C33": 84.9, "C44": 22.6, "C66": 23.9}}, "structure": {"cell": {"a": 9.439, "c": 9.434}, "sites": [["Ca", "16e", 0.0753, 0.1745, 0.3075], ["Sb", "8d", 0.3686, 0.25, 0.125], ["Te", "4a", 0, 0, 0]], "relaxed_in": "r²SCAN+rVV10", "starting_structure": "a calculated one from the Alexandria database"}, "ground_state": {"method": "r²SCAN+rVV10", "program": "dft", "energy_above_hull_meV_per_atom": 0, "magnetic_order": "none"}, "notes_on_the_results": {"notes": ["The longitudinal e is largest in size along (x, y, z) = (0.58, 0.58, 0.58), at +0.23 C/m². Of that, +0.13 comes from the electrons with the atoms held, and +0.10 from the atoms' shifts, to which the vibration at 160 cm⁻¹ (78% Ca and 17% Sb, by kinetic energy) gives +0.08.", "A plate's most nearly longitudinal thickness vibration has a coupling k² of up to 0.5%, with the plate's normal along (x, y, z) = (0.57, 0.57, 0.58). Along it, the static permittivity with the cell held is 17.0, and the stiffness against stretching is 73 GPa. A shear thickness vibration's k² is up to 1.2%, with the normal along (x, y, z) = (0.70, 0.00, 0.71). Its motion is along (x, y, z) = (0.00, 1.00, 0.00), with an e of 0.21 C/m² in size and a stiffness at zero field of 23.2 GPa. The static permittivity along that normal is 17.0.", "In a film that its substrate holds in the plane, the transverse coefficient e₃₁,f, which is the charge on its faces for a stretch in the plane, is up to 0.27 C/m² in size, with the film's normal along (x, y, z) = (0.37, 0.37, 0.85). With that normal, e₃₁,f is −0.27 C/m² for a stretch along (x, y, z) = (0.71, −0.71, 0.00), against −0.01 for one across that. Of the −0.27, −0.13 comes from the electrons with the atoms held, and −0.14 from the atoms' shifts, to which the vibration at 164 cm⁻¹ (62% Ca and 38% Sb, by kinetic energy) gives −0.12. The harvesting figure e₃₁,f²/ε is up to 0.49 GPa, with the normal along (x, y, z) = (0.38, 0.38, 0.85), where the film's relative permittivity is 17.2.", "In size, the largest longitudinal d is 5.1 pC/N, along (x, y, z) = (0.58, 0.58, 0.58). The largest voltage coefficient g of a plate with electrodes on its faces, which is d over the free crystal's permittivity, both along its normal, is 33.3 mV m/N, along (x, y, z) = (0.58, 0.58, 0.57). The largest shear coefficient of any cut is 9.8 pC/N in size, with the field along c, and the shear in the plane normal to the field. The crystal isn't polar, so an equal pressure on all sides gives no polarisation."]}, "run_times": {"this_property": ["r²SCAN+rVV10 finite-difference Γ-point phonons with their ground state (14 atoms, 32 k-points): 65 s on 16 vCPUs (AMD EPYC).", "r²SCAN DFPT permittivity and Born charges with their ground state (14 atoms, 32 k-points, further k-points of its own for the field's response): 23 s on 16 vCPUs (AMD EPYC).", "r²SCAN+rVV10 single point with Berry-phase polarisation, 3 runs (14 atoms, 4×4×4 k-mesh): 29 to 43 s each on 4 vCPUs (AMD EPYC), summing to 1.8 min.", "r²SCAN+rVV10 single point with Berry-phase polarisation, 2 runs (14 atoms, 4×4×4 k-mesh): 13 s each on 16 vCPUs (AMD EPYC).", "Together these used 38 vCPU-minutes."]}}